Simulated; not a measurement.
{"fragment": "Ir(C2H4)2(acac)", "formula": "IrC9H15O2", "covered_by": "B*, 4 in the cell, or 2.2 a nm²", "abbreviations": {"acac": "acetylacetonate, C5H7O2"}, "face": "Ir(211)", "about": "Part of a network of reactions for the thermal atomic layer deposition of Ir on itself. The slab was cut from the crystal at rev-vdW-DF2's lattice (a = 3.859 Å), and is 8.5 Å thick, with its lowest 50% of atoms held. It has (111) terraces three atoms wide, between (100) steps. In rev-vdW-DF2's tests of this slab with Cl, CO and an adatom, a finer k-mesh than the energies' moved an energy of adsorption by up to 0.008 eV (0.4%), a wider cell (where the site was the same) by 0.009 eV (0.5%), and more held layers by 0.02 eV (1.2%), where the percentages are of those energies' mean size.", "method": "Plane-wave PAW DFT in our DFT code. rev-vdW-DF2 made the structures and vibrations, from starts that learned potentials proposed, and r²SCAN+rVV10, optB88-vdW and RPBE are single points on those structures. optB88-vdW is close kin to rev-vdW-DF2, so their agreement shows little. RPBE has no dispersion, so it binds large fragments too weakly, to the slab and to each other. A star marks what is adsorbed. Energies are electronic, with no zero-point energy unless they say so. PET-MAD ran with D3 dispersion. The slab is Ir120, with its lowest 60 atoms held, in a cell of 1.82 nm² by 27.5 Å, with a dipole correction. Its k-mesh is 2×2 shifted for structures and 2×2 shifted for energies, which are extrapolated from a Gaussian smearing of 0.2 eV. Each energy had a search for lower electronic states. rev-vdW-DF2's also tested for a magnet, and the other methods have spin only where it found one. In a bond or a structure the slab's atoms are marked (s) and the layer's (l), and z is from the slab's highest atom under the layer alone. Atoms count as bonded within 1.22 times the sum of their covalent radii plus 0.1 Å, and hollows of different stacking aren't told apart. Wavenumbers are with the slab held still, so by the reduced mass the stretch of a bond to one of its atoms is too low, by up to about half where that atom is much the lighter. The layer is held still too, so the stretch of a heavy atom's bond to one of its light atoms can be several times too low. The layer serves as the surface. Its atoms stay near their places in the lowest arrangement found in which all touch the slab, and none of the slab's moves by over about 1.8 Å. Each energy is taken against that layer alone. Whatever the equation names is added to the whole layer. Whether such a layer would form, or last at a process's temperature, isn't tested here.", "the_layer_alone_in_rev-vdW-DF2": {"copies_by_their_bonds": {"B to 4 Ir": 4}}, "known_errors": ["Against 9 binding energies of H, O and small molecules on Ru, Rh and Ir, derived from measurements, the mean absolute error was 0.33 eV (29% of the mean size) in rev-vdW-DF2, 0.49 (43%) in r²SCAN+rVV10, 0.33 (29%) in optB88-vdW and 0.29 (25%) in RPBE. In rev-vdW-DF2, all of them were too strong. RPBE's error is mostly that of NH₃ and two alkanes, which it binds too weakly or not at all. In rev-vdW-DF2, 7 differences between them of over 0.2 eV (0.61 on average) were 25% off, and 100% had the right sign. So rev-vdW-DF2 missed our pass mark (0.2 eV and 25%, with differences under 50% off and 85% right in sign). Trends between faces are barely tested. No measured case had a halogen, a precursor or a large ligand, or was on Mo or a compound.", "In all 26 whole reactions that were checked against tabulated enthalpies (of metal halides, carbonyls and RuO₄), all four methods put the way from the gaseous precursor to the film too far uphill, by a mean 1.6 to 1.9 eV a molecule (47% to 57% of the mean size). Their spread doesn't show this error, and how it's shared among the steps is unknown.", "That check is of clean faces. Among spectators only two values were checked, water's binding among O on Ru and CO's barrier to burning among O on Rh (with 0.44 of a layer, against the measured 0.5), and the mean absolute error was 0.18 eV (20% of the mean size) in rev-vdW-DF2, 0.33 (37%) in r²SCAN+rVV10, 0.18 (21%) in optB88-vdW and 0.27 (30%) in RPBE. These are too few for a pass.", "A lower arrangement may exist. A fragment that is no step's reactant has seldom had such a start.", "Of 161 random states and tops on covered faces, a search twice as long from another seed found one lower by over 0.1 eV for 29 (18%), by 1.12 eV at most, and only a higher one for 25. It found one for 1 of the 2 that had none.", "In 14 random cases with no spin in the narrower cells, VASP's r²SCAN+rVV10 gave the saddles' heights over their two ends within 0.008 eV of this program's on average (1.0% of their mean size), and 0.04 eV at worst."], "search": "The learned potential PET-MAD relaxed 112 starts, and then 96 changes to the lowest. The starts brought the free molecule down onto the layer, and as that could bond its centre to the surface, 72 more were docked. Another learned potential relaxed the lowest again, with more starts. DFT relaxed 4 of the proposed structures.", "reaction": "Ir(C2H4)2(acac)(g) → Ir(C2H4)2(acac)*", "its_energy_eV": {"covered": {"rev-vdW-DF2": -3.14, "r²SCAN+rVV10": -3.72, "optB88-vdW": -3.07, "RPBE": -0.51, "range": "3.21 eV, 123% of their mean size (0.65 eV without RPBE)", "signs": "agree"}, "clean": {"rev-vdW-DF2": -3.2, "r²SCAN+rVV10": -3.92, "optB88-vdW": -3.1, "RPBE": -0.46}}, "rise_from_the_clean_face_eV": {"rev-vdW-DF2": 0.06, "r²SCAN+rVV10": 0.2, "optB88-vdW": 0.03, "RPBE": -0.05, "range": "0.25 eV, of values near zero (0.17 eV without RPBE)", "signs": "differ, but only by RPBE's"}, "in_rev-vdW-DF2": {"bonded": "Ir to 1 B and 1 Ir; C to 1 Ir (×3); H to 1 Ir; O to 1 Ir", "bonded_on_the_clean_face": "Ir to 2 Ir; C to 1 Ir (×3); H to 1 Ir; O to 1 Ir (×2)", "bonds_to_the_slab_Å": {"Ir1–B(l)": [2.2], "Ir1–Ir(s)": [2.73], "C8–Ir(s)": [2.33], "H10–Ir(s)": [1.83], "C20–Ir(s)": [2.17], "C22–Ir(s)": [2.19], "O27–Ir(s)": [2.12]}, "own_bonds_Å": {"Ir1–C2": 2.14, "Ir1–C5": 2.11, "C2–C5": 1.43, "Ir1–C8": 2.2, "C8–H10": 1.18, "Ir1–C11": 2.1, "C8–C11": 1.43, "C14–C18": 1.5, "Ir1–O19": 2.08, "C18–O19": 1.27, "C18–C20": 1.45, "C20–C22": 1.45, "C22–C23": 1.51, "Ir1–O27": 2.22, "C22–O27": 1.39}, "bader_charge_e": -0.04, "bader_charges_e": {"Ir1": 0.69, "C2": -0.1, "C5": -0.09, "C8": -0.19, "C11": -0.07, "C14": 0.0, "C18": 0.79, "O19": -1.08, "C20": -0.11, "C22": 0.46, "C23": 0.04, "O27": -0.99}, "work_function_eV": {"the_layer_alone": 5.61, "with_it": 4.46}, "wavenumbers_cm-1": "46 64 82 92 108 119 134 146 157 174 181 195 231 240 257 259 269 291 323 365 379 395 413 445 508 521 529 551 589 658 710 790 802 807 832 849 900 901 911 958 968 987 999 1006 1011 1018 1087 1106 1160 1171 1180 1198 1242 1259 1331 1351 1386 1399 1408 1409 1414 1418 1430 1447 1462 1484 2103 2922 2922 2977 2979 2989 3010 3017 3029 3042 3044 3065 3069 3099 3102", "structure_Å": "Ir1 0.00 0.00 2.23; C2 1.29 0.57 3.84; H3 0.80 1.12 4.65; H4 1.90 -0.27 4.16; C5 1.64 1.27 2.63; H6 2.51 0.94 2.06; H7 1.43 2.34 2.52; C8 -1.32 1.75 2.32; H9 -0.78 2.69 2.50; H10 -2.35 1.90 1.77; C11 -1.54 0.84 3.39; H12 -2.39 0.16 3.35; H13 -1.22 1.12 4.40; C14 2.53 -3.54 2.39; H15 2.54 -4.47 1.79; H16 3.43 -2.95 2.17; H17 2.54 -3.84 3.45; C18 1.29 -2.75 2.13; O19 1.44 -1.49 2.06; C20 0.04 -3.49 2.11; H21 0.14 -4.50 2.51; C22 -1.30 -2.96 2.04; C23 -2.44 -3.70 2.70; H24 -2.50 -3.40 3.76; H25 -2.29 -4.79 2.65; H26 -3.39 -3.45 2.22; O27 -1.53 -1.60 2.03; Ir(s) -1.25 -0.99 0.02; B(l) 0.19 0.68 0.14; Ir(s) -1.78 1.73 0.04; Ir(s) -0.68 -3.66 0.07"}, "doubts": ["Some of these results are doubtful; see the notes after them."], "notes_on_the_results": {"doubts": ["On PET-MAD 21 of 112 starts of Ir(C2H4)2(acac)* broke up, so it may split as it lands. Its state is only the lowest that stayed whole.", "On PET-MAD 16 of 112 starts of Ir(C2H4)2(acac)* on the clean face broke up, so it may split as it lands. Its state is only the lowest that stayed whole."]}, "run_times": ["a search for a fragment's layers with the learned potential PET-MAD (163 atoms): 7,019 s on 16 vCPUs (AMD EPYC).", "anneals by molecular dynamics, and relaxations with a learned potential, and not DFT (124 atoms): 29 s on one shared H100.", "relaxations with a learned potential, and not DFT, 2 runs (124 to 151 atoms): 1 to 41 s each on one shared H100.", "rev-vdW-DF2 relaxation of a slab in our DFT code, 8 runs (124 to 151 atoms): 175 to 2,305 s each on 16 vCPUs (AMD EPYC, Intel Xeon).", "rev-vdW-DF2 single point on a slab in our DFT code, with a search for lower electronic states, 5 runs (124 to 151 atoms): 97 to 1,277 s each on 16 vCPUs (AMD EPYC, Intel Xeon).", "a search for a fragment's poses with the learned potential PET-MAD (151 atoms): 2,896 s on 16 vCPUs (Intel Xeon).", "r²SCAN+rVV10 single point on a slab in our DFT code, with a search for lower electronic states, 2 runs (124 to 151 atoms): 341 to 556 s each on 16 vCPUs (AMD EPYC, Intel Xeon).", "optB88-vdW single point on a slab in our DFT code, with a search for lower electronic states, 2 runs (124 to 151 atoms): 88 to 114 s each on 16 vCPUs (AMD EPYC).", "RPBE single point on a slab in our DFT code, with a search for lower electronic states, 2 runs (124 to 151 atoms): 86 to 227 s each on 16 vCPUs (AMD EPYC, Intel Xeon).", "rev-vdW-DF2 force constants of an adsorbate by finite differences in our DFT code, 5 runs (151 atoms): 1,539 to 3,131 s each on 16 vCPUs (AMD EPYC, Intel Xeon)."]}